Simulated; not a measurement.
{"film": "amorphous In–Sn oxide (In:Sn = 5:1)", "defect": "an oxygen vacancy", "series": "Oxygen vacancies in amorphous In–Sn oxide (In:Sn = 5:1), from site to site", "method": "Plane-wave PAW DFT in our DFT code, at the one k-point (¼, ¼, ¼) and at the film's own fixed lattice. r²SCAN found the structures, with the middle of a smooth cutoff at 330 eV in the searches and then at 540 eV. HSE06, DD-PBE0 and HISS are single points at those structures, at 510 eV. DD-PBE0 has 1/ε∞ = 0.242 of exact exchange, by the film's calculated ε∞, and HISS is a double range-separated hybrid. An even number of electrons was relaxed without spin, and then tested for a lower magnetic state in r²SCAN, but in the hybrids only at saddles with a narrow gap. \"HSE06, relaxed\" is no single point, but has each structure converged again in HSE06. At each charge DFT relaxed starting structures about the site, and for a full shell that stayed there a learned potential proposed more. The lowest form at the site was taken, which needn't be the lowest in the cell. Where hops were searched, it then settled, step by step, into any lower minimum that it reaches with its electrons kept, either over less than 0.2 eV or, if that minimum is no hop away, by a way no higher than its lowest hop. Values are for the settled form unless they say otherwise. A vacancy lies at that O site of the perfect film which is left over when all O are matched to those by the least movement, so it can move while trapped electrons stay on some of the same metals. An ionised one often settles at another site, and its main level then includes that move. Annealing, which wasn't done, would let an ionised one find lower sites and the glass close up further about it, and so raise its levels. Where no other start held two electrons, some moved metals or an O by 1 to 3 Å to make room for them, and how fast such a form arises is unknown. A formation energy has the Fermi level at the conduction edge, counts O from ½O₂ and H from ½H₂ at rest, and has Kumagai and Oba's correction for a charge's images. A level (q/q′) is the Fermi level at which those charges tie. Levels are counted from the same method's conduction edge in the perfect cell, with its atoms at rest, so a negative one is in the gap and a positive one in the band. That edge is at Γ, from a 2×2×2 mesh. Electrons that spread over more than a quarter of the atoms are the band's, and give no value. Atoms' shares and charges, lengths and harmonic wavenumbers are r²SCAN's. A free energy adds the ideal gas and three modes for each atom that comes or goes, and no other change in the film's vibrations or edges. To see whether the glass itself had relaxed, each full shell's form was undone, with any missing O put back in the best of up to 25 holes. A form one hop away wasn't, and may include such a gain. It's the end of one of the lowest few hops, and others may end lower. A metal counts as bonded to O and to H within 2.65 and 2.45 Å for In and 2.6 and 2.35 Å for Sn. A bond to O is broken or made if it passes that by 0.15 Å on both sides. Coordinates are in Å from the O, the vacant site, the H or the middle of two H.", "film's_making": "The film is modelled by 6 cubic and periodic cells of 155 atoms, with no surface and no hydrogen of their own. They're fully oxidised (In at +3, Sn at +4), so no cation dopes them, and they have no carriers. A learned potential cooled each from a melt, at 30 K/ps from 1,900 to 700 K, at no pressure. Its cations began mixed at random, and cells so small can't show whether they would separate. 3 more of this film's cells were dropped for beginning to crystallise. r²SCAN relaxed the cells to zero pressure, though a cube keeps a shear stress, mostly of 1 to 2 GPa, and aged them: it put a vacancy (neutral, and +2) or a proton at each O, or a hydride beside each metal atom, relaxed, undid that and relaxed again, and kept forms that were over 0.04 eV lower with no O–O or metal–metal bond. A wider search can still find lower ones. A sputtered or ALD film isn't made so, and its structure may differ.", "known_errors": "A random sample of defects was repeated, across some tens of amorphous oxides of In or Sn with various other cations. At the same structures, 34 r²SCAN levels differed in VASP by 0.03 eV, and 70 formation energies by 0.05 (root mean squares; 2 and 4% of the gap). From each method's conduction edge, 136 levels lay on average 0.53 eV higher in r²SCAN than in the RPA with G₀W₀'s edge, and 0.38 higher in HSE06 (20 and 14% of G₀W₀'s gap). DD-PBE0's and HISS's differed from the RPA's by 2 and 4% of it (root mean squares), though their gaps are 19 and 23% wider. None of those was a one-electron level, or that of a hydroxyl's own search. The following tests are of the same methods in amorphous In–Ga–Zn oxides, and not in this film. At 34 sites r²SCAN's search was repeated with twice the effort and another seed. Of their 60 forms, 49 kept their energy within 0.05 eV. Seven came out lower, by up to 0.4 eV (about 30% of r²SCAN's gap), and four higher, by up to 0.75. Forms in five compositions were relaxed again in cells eight times as large, in r²SCAN at the lower cutoff and with no new search. Some bare vacancies then gave their electrons to the band, and fell by 0.4 to 1.5 eV (30% of r²SCAN's gap or more), so the small cell can hold forms that a film wouldn't. They were all three neutral ones whose filled level lay within 0.3 eV of the conduction edge, three of 13 from there to 0.7, and seven of nine at +1 within 0.6, but none of 13 deeper forms. With electrons kept at the defect, 39 levels moved by 0.05 eV (root mean square; 4% of that gap), and 81 formation energies by 0.06, but 20 others, in which more than five atoms move over 0.5 Å, by 0.18 (15%). Where the ionised vacancy barely stays at its site, how far it settles depends on the search. ", "lab_check": "Nothing that this method gives for defects in this film has been checked against measurements. Against six measured amorphous oxides with Sn or Mg, HSE06's gaps were on average 31% too narrow, and HISS's and DD-PBE0's 12 and 15% off (root mean squares). What follows is of the same method in oxides of In, Ga and Zn alone. We found no measured thermodynamic level or formation energy of this defect in an amorphous film, so those and their trends with composition are unchecked. In crystalline ZnO, each method makes the vacancy deep, with no stable +1 charge, as is observed. Its filled level's depth there was 32% (1.0 eV) less than its absorption peak's energy in HSE06, which misses our bar of 0.8 eV, and 9 to 11% less in DD-PBE0 and HISS. With no bar set, 53 neutral vacancies' filled levels in amorphous InGaZnO₄ were compared with the mean optical depths of states in two sorts of transistor, which were put down to vacancies only by comparison with DFT. On average HSE06's were 17 and 31% too shallow, DD-PBE0's 36 and 13% too deep, and HISS's within 15%. HSE06's gap of amorphous InGaZnO₄ is 21% under measured ones, and DD-PBE0's and HISS's are 8 to 9% over.", "cell": {"atoms": "In50 Sn10 O95", "side_Å": 12.63, "film's_density_g/cm³": 6.92}, "site": "cell 1, site 93 (In3Sn), an O that was chosen at random, apart from its cell's others", "that_O_in_the_perfect_film": {"its_metals_(and_how_many_O_each_has)": "Sn at 2.03 Å (6 O), In at 2.17 Å (5 O), In at 2.47 Å (6 O), In at 2.47 Å (6 O)", "Bader_charge_e": -1.29, "electron's_potential_energy_over_the_mean_at_O_eV": 0.01, "atoms_within_3.5_Å_xyz": "O 0.00 0.00 0.00; Sn 1.63 -1.16 -0.38; In 0.50 1.94 -0.83; In 0.03 0.18 2.46; In -2.44 0.38 0.09; O 1.86 -0.61 1.83; O -1.58 2.37 -0.19; O 0.34 1.11 -2.71; O -2.31 -1.84 0.01; O -2.01 0.40 2.19; O 0.46 -2.38 -1.77; O 2.52 1.79 0.13; O 0.31 2.29 2.14; O 2.44 -0.41 -2.03; O -0.29 -2.11 2.57; In -1.69 -2.17 -1.94; O -2.75 -0.22 -2.06"}, "cell's_gap_eV": {"r²SCAN": 0.79, "HSE06": 1.71, "DD-PBE0": 2.32, "HISS": 2.64, "HSE06, relaxed": 1.78}, "calculated_static_permittivity_in_the_correction": 17.0, "charges": [{"charge": "+2", "starting_structures": "29, of which 2 went to another place or bonding", "film's_change": {"furthest_move": "In by 1.21 Å", "move_over_0.5_Å": "2 In and 5 O", "bonds_broken": "6 In–O", "bonds_made": "6 In–O and 1 Sn–O"}, "atoms_within_3.5_Å_xyz": "O 1.62 -0.48 1.39; Sn 1.89 -1.31 -0.45; In 0.00 0.13 2.67; O -2.23 -1.68 0.00; O -1.56 2.33 0.03; In -2.73 0.60 0.05; O 0.52 -2.24 -1.67; O 0.29 1.03 -2.69; O -2.00 0.40 2.15; O 2.45 0.00 -1.82; In 1.48 2.25 -1.50; O 0.30 2.22 2.37; In -1.67 -1.99 -1.98; O -0.22 -2.09 2.54; O 2.70 1.92 0.27; O -2.71 -0.07 -2.14", "formation_energy_eV": {"r²SCAN": 1.91, "HSE06": 2.0, "DD-PBE0": 2.55, "HISS": 3.21, "HSE06, relaxed": 2.05}, "of_which_the_images'_correction_in_r²SCAN_eV": 0.28, "a_lower_form_one_hop_away": {"hop": "the vacancy moves", "barrier_in_r²SCAN_eV": 0.35, "formation_energy_eV": {"r²SCAN": 1.17, "HSE06": 1.33, "DD-PBE0": 1.88, "HISS": 2.58, "HSE06, relaxed": 1.39}}}, {"charge": "+1", "starting_structures": "6, of which 6 gave electrons to the conduction band", "no_form": "r²SCAN found none here, and the hybrids weren't tried."}, {"charge": "0", "starting_structures": "35, of which 5 gave electrons to the conduction band", "trapped_electrons": {"of_the_highest_filled_level": "Sn with 4 O has 35% (and gains 1.02 e)"}, "film's_change": {"furthest_move": "In by 1.22 Å", "move_over_0.5_Å": "2 In, 7 O and 1 Sn", "bonds_broken": "5 In–O and 1 Sn–O", "bonds_made": "6 In–O and 1 Sn–O"}, "atoms_within_3.5_Å_xyz": "Sn 1.53 -1.04 -0.41; In -2.54 0.49 0.03; In 0.09 0.15 2.75; O -1.53 2.30 -0.06; O -2.25 -1.71 -0.10; O -1.90 0.35 2.14; O 0.32 0.98 -2.73; In 1.53 2.16 -1.47; O 0.54 -2.40 -1.91; O 1.98 -0.57 2.41; O 2.54 -0.03 -1.96; O 0.24 2.25 2.37; O -0.26 -2.15 2.51; In -1.62 -2.04 -2.07; O 2.75 1.84 0.34; O -2.67 -0.12 -2.19", "trapped_electrons'_Kohn–Sham_level_eV": {"r²SCAN": -0.33, "HSE06": -0.83, "DD-PBE0": -1.43, "HISS": -1.36, "HSE06, relaxed": -0.94}, "formation_energy_eV": {"r²SCAN": 2.78, "HSE06": 2.6, "DD-PBE0": 2.59, "HISS": 3.06, "HSE06, relaxed": 2.58}}], "level_(+2/0)_from_the_conduction_edge_eV": {"r²SCAN": 0.43, "HSE06": 0.3, "DD-PBE0": 0.02, "HISS": -0.08, "HSE06, relaxed": 0.27}, "that_level_with_the_lower_forms_one_hop_away_eV": {"r²SCAN": 0.8, "HSE06": 0.63, "DD-PBE0": 0.36, "HISS": 0.24, "HSE06, relaxed": 0.59}, "stable_charge_at_the_conduction_edge,_before_any_hop": {"r²SCAN": "+2", "HSE06": "+2", "DD-PBE0": "+2", "HISS": "0", "HSE06, relaxed": "+2"}, "those_methods_agree_on_it": false, "notes": ["At charge 0, r²SCAN's search found a way under 0.2 eV high on which it gives electrons to the conduction band.", "In HISS, the other charge is the stable one after that hop."], "note_on_the_runs": "A run of rough relaxations has up to four, with the time of all and the steps of the longest.", "run_times": ["rough r²SCAN relaxations of a search, in our DFT code, 38 runs (154 to 155 atoms): 112 to 3,079 s each on 4 vCPUs (AMD EPYC, Intel Xeon).", "relaxations with a learned potential, and not DFT, 2 runs (154 atoms): 7 to 9 s each on one shared H100.", "r²SCAN relaxation and single point, in our DFT code, 5 runs (154 to 155 atoms): 174 to 543 s each on 8 vCPUs (AMD EPYC, Intel Xeon).", "single points in HSE06, DD-PBE0, HISS, with the search for lower states, in our DFT code, 3 runs (154 to 155 atoms): 39 to 50 s each on one H100.", "HSE06 relaxation and single point, in our DFT code, 3 runs (154 to 155 atoms): 20 to 23 s each on one H100.", "the molecule O₂ in each method, in our DFT code (2 atoms): 290 s on 8 vCPUs (AMD EPYC).", "r²SCAN force constants by finite differences, in our DFT code (155 atoms): 236 s on 8 vCPUs (AMD EPYC).", "single points in r²SCAN, HSE06, DD-PBE0, HISS, with the search for lower states, in our DFT code (155 atoms): 1,878 s on 32 vCPUs (AMD EPYC).", "single points in HSE06, with the search for lower states, in our DFT code (155 atoms): 1,528 s on 32 vCPUs (Intel Xeon)."]}